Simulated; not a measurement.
{"formula": "TlNiNpSe3", "space_group": "P2_1/m", "property": "orbital make-up of the electronic states", "method": {"name": "r²SCAN+rVV10, with Löwdin's projections of the states", "program": "our DFT code", "known_error": "In our tests on 61 crystals, our DFT code and VASP agreed within 0.05 eV on a centre and 1 point on a share nine times in ten, but another choice of orbitals often changes a share by 10 to 60% of itself, and typically moves a centre by 0.1 eV, or by 0.3 for an early metal's d and 0.7 for a metal's p."}, "notes": ["Our DFT code projects the states on free atoms' orbitals, made orthogonal by Löwdin's method, and our own script averages over energy, so counts and shares are approximate.", "A shell's centre is the mean energy of the middle 80% of its filled states, over all its element's atoms, and its marks are the means around their 10% and 90% points. Its count includes its share of the bonds, so a formally empty shell has one too.", "Energies are from the Fermi level, and states are counted down to −12 eV, or −17 for Tl 6s, Tl 6p, Np 6d and Se 4p. A shell may have gaps between its marks, so its centre is a mean and needn't be a level. Weight in a distant band can pull a mark far out, and the centre too.", "In reality the 5f states of Np are much changed by spin–orbit coupling and by correlation, which are left out, so their figures are only a rough guide.", "Densities of states are of both spins, and are converged to about 5%, except beside narrow peaks and in dips. Those at the Fermi level are averaged over about 0.1 eV, so beside a steep edge they take in its tail.", "The rest of the states lies in shells that aren't named, such as most elements' outer s, or in no orbital, as between the atoms. Most metals' empty p shells aren't projected on, so their neighbours' counts and shares take in part of that weight.", "The d shell of Np is wide enough to take in part of the neighbours' states, so its weight in the filled states and at the Fermi level can be too high.", "These states are calculated without spin–orbit coupling, which would split Se 4p and Tl 6p.", "The remaining notes are on the crystal's structure and ground state.", "A partly filled 5f shell has several states in r²SCAN, and a calculation can end in one that is up to 0.1 eV per atom above the lowest, with another gap and another ranking of the magnetic orders.", "The ground state's moments on neptunium are the spins alone, without the orbital moments that spin–orbit coupling brings. The real moments on neptunium, and their order, may be quite different, or they may vanish.", "r²SCAN puts the filled 5f levels of neptunium too high and the empty ones too low, which can close a gap.", "Without a U, r²SCAN+rVV10 can turn an insulating sulfide or selenide with moments into a metal, as r²SCAN did GaV₄S₈ in our tests, though most such metals had no gap in HSE06 either.", "r²SCAN+rVV10 can give a metal moments that are too large, or that the real one lacks, and can choose the wrong order."], "caution": "The crystal's structure or ground state is in some doubt; see the notes after the results.", "structure": {"cell": {"a": 9.136, "b": 4.049, "c": 9.208, "beta": 106.55}, "sites": [["Tl", "2e", 0.1901, 0.25, 0.2236], ["Ni", "2e", 0.0789, 0.25, 0.5848], ["Np", "2e", 0.6739, 0.25, 0.1615], ["Se", "2e", 0.1122, 0.25, 0.8547], ["Se", "2e", 0.5491, 0.25, 0.8332], ["Se", "2e", 0.8091, 0.25, 0.4795]], "relaxed_in": "r²SCAN+rVV10", "starting_structure": "a calculated one from the Alexandria database"}, "values": {"filled_shells": {"Tl 6s": {"electrons_per_atom": 1.9, "centre_eV": -4.83, "lower_mark_eV": -6.3, "upper_mark_eV": -1.7}, "Tl 6p": {"electrons_per_atom": 0.9, "centre_eV": null, "lower_mark_eV": null, "upper_mark_eV": -1.5}, "Ni 3d": {"electrons_per_atom": 8.7, "centre_eV": -2.14, "lower_mark_eV": -4.0, "upper_mark_eV": -0.7}, "Np 6d": {"electrons_per_atom": 2.2, "centre_eV": null, "lower_mark_eV": null, "upper_mark_eV": -1.3}, "Np 5f": {"electrons_per_atom": 4.1, "centre_eV": -0.75, "lower_mark_eV": -2.1, "upper_mark_eV": -0.3}, "Se 4p": {"electrons_per_atom": 4.5, "centre_eV": -2.93, "lower_mark_eV": -5.0, "upper_mark_eV": -1.1}}, "states_at_the_fermi_level_per_eV_per_atom": 0.3, "mean_states_per_eV_per_atom_in_ranges_from_the_fermi_level": {"−1.5 to 0 eV": 1.01, "−0.3 to 0 eV": 0.42, "0 to 0.3 eV": 0.26, "0 to 1.5 eV": 0.4}, "shares_at_the_fermi_level_percent": {"Np 5f": 39, "Ni 3d": 30, "Se 4p": 22, "Np 6d": 4, "Tl 6p": 1, "the rest": 2}, "states_at_the_fermi_level_per_eV_per_atom_of_its_element": {"Tl 6s": 0.007, "Tl 6p": 0.024, "Ni 3d": 0.55, "Np 6d": 0.069, "Np 5f": 0.72, "Se 4p": 0.14}}, "ground_state": {"method": "r²SCAN+rVV10", "program": "our DFT code", "energy_above_hull_meV_per_atom": 53, "magnetic_order": "antiferromagnetic", "kind_of_order_is_decided_in_this_method": false}, "notes_on_the_results": {"notes": ["Part of Tl 6p lies far down, among the s bands, which pull its lower mark down to −13.0 eV, and can pull its centre too, which comes out at −4.78 eV, so neither is given as a value.", "Part of Np 6d lies far down, among the s bands, which pull its lower mark down to −12.8 eV, and can pull its centre too, which comes out at −4.10 eV, so neither is given as a value.", "Within 1.5 eV of the Fermi level the density of states, per eV and atom and averaged over about 0.1 eV, is highest (1.87) at −0.65 eV. It stays above half of that from −1.23 to −0.38 eV. Within 1.5 eV of the Fermi level it is lowest (0.10) at +1.00 eV.", "The remaining notes are on the crystal's structure and ground state.", "The magnetic order is undecided, since the lowest states are too close to rank with confidence."]}, "run_times": {"this_property": ["Our DFT code, r²SCAN+rVV10 single point with density of states (24 atoms, 108 k-points, 480-point k-mesh for the density of states, spin-polarised): 6.4 min on 16 vCPUs (Intel Xeon)."]}}